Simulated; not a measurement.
{"formula": "C4H14F5N2Sc", "space_group": "Ibam", "property": "phonon spectrum", "method": {"name": "harmonic phonons by finite displacements in r²SCAN+rVV10", "program": "The DFT code for the forces and phonopy 4.13 for the interpolation, with our own scripts for the force constants and sums", "known_error": "In our tests of r²SCAN on insulators without moments, the highest optical frequency at Γ, without any longitudinal shift, was typically 1.3% from the measured one (91 crystals) and the entropy at 298 K 1.2% (62), with nine in ten within about 6 and 4%, but one soft polar mode was 30% too low."}, "notes": ["The force constants are from frozen waves at 5 distinct wavevectors, on a superlattice that is at least 16 Å across.", "The LO–TO splitting is from Born charges and ε∞ found by perturbation theory with r²SCAN.", "The optical frequencies at Γ are without the shift of the longitudinal modes.", "The sums over the modes are given whether or not the crystal survives to each temperature, and leave out anharmonicity and thermal expansion.", "An instability between the calculated wavevectors could be missed, as could a weak one to a uniform strain.", "The Debye temperature is that of a Debye spectrum with the same mean frequency, and can lie far from the usual one, which rests on the sound waves.", "The dispersion's lines are in the reciprocal axes of the conventional cell, and run from Γ up to the wave that doubles the primitive cell. A point with * is interpolated, which is least sure for the lowest branches, and can make a real mode imaginary. At ζ = 0 the longitudinal modes have their shift for that direction. Only the lowest and the highest modes are listed, and … stands for the rest.", "Wavevectors q are in the reciprocal axes of the conventional cell. After ≡ comes the shortest equivalent one.", "The remaining notes are on the crystal's structure and ground state.", "The gap in r²SCAN+rVV10 is typically 20 to 30% too narrow, by our tests."], "caution": "Some of these results are doubtful; see the notes after them.", "values": {"has_imaginary_modes": null, "highest_frequency_cm-1": 3492, "optical_frequencies_at_gamma_cm-1": [53, 53, 58, 66, 76, 84, 92, 98, 101, 101, 102, 104, 116, 122, 126, 130, 134, 138, 153, 155, 163, 168, 180, 189, 192, 193, 194, 202, 206, 208, 212, 220, 238, 249, 252, 253, 262, 265, 317, 323, 324, 329, 361, 361, 371, 371, 372, 389, 395, 405, 408, 412, 414, 416, 438, 458, 459, 474, 476, 493, 521, 521, 549, 757, 769, 804, 813, 911, 923, 957, 958, 1005, 1007, 1032, 1032, 1035, 1035, 1062, 1064, 1075, 1075, 1077, 1081, 1157, 1159, 1228, 1232, 1234, 1235, 1311, 1319, 1321, 1321, 1337, 1342, 1352, 1353, 1354, 1356, 1384, 1384, 1409, 1415, 1418, 1419, 1477, 1494, 1495, 1500, 1507, 1521, 1522, 1526, 1569, 1569, 1573, 1577, 1613, 1618, 1623, 1636, 1668, 1670, 1690, 1692, 2997, 2999, 3006, 3010, 3020, 3031, 3031, 3032, 3034, 3034, 3037, 3045, 3047, 3053, 3054, 3057, 3059, 3059, 3066, 3074, 3093, 3095, 3095, 3097, 3484, 3484, 3485, 3486], "highest_longitudinal_frequency_at_gamma_cm-1": 3492, "frequencies_at_zone_boundary_cm-1": {"q = (0, 0, 1) ≡ (0, 1, 0)": [7, 24, 35, 58, 60, 65, 76, 83, 84, 84, 99, 101, 110, 114, 116, 125, 129, 131, 141, 142, 155, 158, 158, 164, 173, 188, 196, 202, 214, 214, 214, 218, 220, 221, 222, 238, 242, 254, 254, 263, 265, 296, 296, 300, 309, 354, 365, 369, 380, 387, 391, 393, 394, 401, 404, 411, 417, 438, 460, 460, 501, 506, 511, 521, 528, 558, 757, 771, 808, 809, 916, 924, 958, 958, 1006, 1007, 1026, 1033, 1034, 1035, 1063, 1063, 1075, 1077, 1078, 1078, 1157, 1161, 1229, 1233, 1233, 1240, 1309, 1316, 1319, 1324, 1338, 1339, 1349, 1351, 1354, 1359, 1382, 1385, 1413, 1413, 1417, 1421, 1479, 1493, 1494, 1503, 1508, 1520, 1524, 1524, 1569, 1571, 1574, 1580, 1612, 1618, 1627, 1631, 1672, 1672, 1688, 1690, 2997, 2999, 3006, 3009, 3021, 3030, 3031, 3034, 3036, 3036, 3038, 3040, 3041, 3052, 3052, 3055, 3057, 3068, 3074, 3094, 3094, 3095, 3098, 3099, 3482, 3484, 3485, 3492], "q = (1/2, 1/2, 0)": [19, 36, 42, 44, 60, 69, 71, 78, 83, 85, 87, 95, 103, 105, 112, 119, 131, 135, 141, 144, 150, 151, 159, 163, 175, 176, 188, 190, 199, 204, 207, 209, 218, 224, 226, 240, 246, 254, 267, 269, 276, 278, 296, 306, 326, 364, 372, 373, 377, 378, 388, 394, 401, 407, 410, 412, 415, 438, 460, 463, 475, 490, 516, 526, 544, 553, 757, 770, 806, 811, 917, 920, 958, 958, 1005, 1006, 1029, 1033, 1034, 1035, 1063, 1064, 1075, 1076, 1078, 1079, 1157, 1162, 1229, 1231, 1233, 1239, 1314, 1315, 1318, 1322, 1338, 1340, 1351, 1352, 1355, 1358, 1383, 1384, 1411, 1414, 1418, 1419, 1478, 1493, 1495, 1501, 1508, 1521, 1523, 1525, 1570, 1570, 1573, 1578, 1615, 1616, 1628, 1631, 1669, 1672, 1690, 1691, 2997, 2999, 3006, 3010, 3025, 3026, 3031, 3034, 3034, 3038, 3039, 3039, 3044, 3053, 3056, 3056, 3057, 3062, 3076, 3090, 3094, 3095, 3095, 3097, 3483, 3483, 3486, 3489], "q = (1/2, 0, 1/2)": [41, 41, 57, 57, 64, 64, 76, 76, 92, 92, 96, 96, 110, 110, 112, 112, 142, 142, 148, 148, 156, 156, 163, 163, 182, 182, 189, 189, 198, 198, 215, 215, 222, 222, 233, 233, 258, 258, 265, 265, 282, 282, 308, 308, 319, 319, 364, 364, 372, 372, 391, 391, 407, 407, 412, 412, 421, 421, 476, 476, 489, 489, 516, 516, 551, 551, 764, 764, 808, 808, 919, 919, 958, 958, 1006, 1006, 1033, 1033, 1033, 1033, 1063, 1063, 1076, 1076, 1080, 1080, 1159, 1159, 1230, 1230, 1236, 1236, 1316, 1316, 1320, 1320, 1340, 1340, 1352, 1352, 1356, 1356, 1384, 1384, 1413, 1413, 1419, 1419, 1491, 1491, 1498, 1498, 1510, 1510, 1520, 1520, 1572, 1572, 1573, 1573, 1622, 1622, 1626, 1626, 1680, 1680, 1681, 1681, 2998, 2998, 3008, 3008, 3028, 3028, 3029, 3029, 3033, 3033, 3043, 3043, 3051, 3051, 3054, 3054, 3067, 3067, 3079, 3079, 3096, 3096, 3096, 3096, 3484, 3484, 3486, 3486], "q = (0, 1/2, 1/2)": [41, 41, 56, 56, 63, 63, 72, 72, 84, 84, 104, 104, 113, 113, 126, 126, 132, 132, 145, 145, 152, 152, 171, 171, 186, 186, 190, 190, 198, 198, 212, 212, 222, 222, 231, 231, 238, 238, 270, 270, 296, 296, 311, 311, 319, 319, 363, 363, 372, 372, 392, 392, 406, 406, 412, 412, 422, 422, 473, 473, 487, 487, 519, 519, 552, 552, 764, 764, 809, 809, 919, 919, 958, 958, 1005, 1005, 1033, 1033, 1033, 1033, 1063, 1063, 1076, 1076, 1079, 1079, 1159, 1159, 1229, 1229, 1237, 1237, 1315, 1315, 1320, 1320, 1340, 1340, 1353, 1353, 1355, 1355, 1384, 1384, 1413, 1413, 1418, 1418, 1491, 1491, 1498, 1498, 1510, 1510, 1520, 1520, 1569, 1569, 1575, 1575, 1620, 1620, 1629, 1629, 1679, 1679, 1682, 1682, 2998, 2998, 3008, 3008, 3026, 3026, 3033, 3033, 3033, 3033, 3044, 3044, 3051, 3051, 3055, 3055, 3067, 3067, 3077, 3077, 3094, 3094, 3097, 3097, 3484, 3484, 3486, 3486]}, "dispersion_cm-1": {"(ζ, 0, 0)": {"ζ = 0": [0, 0, 0, 53, 53, 61, 66, 76, 84, 92, 101, 101, 102, 104, 104, 117, 122, "…", 3097, 3484, 3484, 3485, 3486], "ζ = 1/2*": [30, 44, 55, 59, 59, 61, 73, 75, 80, 89, 89, 94, 98, 104, 106, "…", 3097, 3483, 3484, 3485, 3489], "ζ = 1": [7, 25, 35, 58, 60, 65, 75, 83, 83, 84, 99, 101, 110, 114, 116, "…", 3099, 3482, 3484, 3485, 3492]}, "(0, ζ, 0)": {"ζ = 0": [0, 0, 0, 53, 53, 58, 66, 76, 86, 92, 98, 101, 102, 104, 104, 117, 126, "…", 3097, 3484, 3484, 3486, 3492], "ζ = 1/2*": [34, 38, 47, 47, 51, 68, 73, 81, 83, 85, 85, 91, 97, 115, 120, "…", 3098, 3483, 3484, 3486, 3492], "ζ = 1": [7, 25, 35, 58, 60, 65, 75, 83, 83, 84, 99, 101, 110, 114, 116, "…", 3099, 3482, 3484, 3485, 3492]}, "(0, 0, ζ)": {"ζ = 0": [0, 0, 0, 53, 54, 58, 66, 76, 84, 92, 98, 101, 101, 102, 104, 117, 122, "…", 3099, 3484, 3484, 3485, 3486], "ζ = 1/2*": [15, 36, 48, 54, 59, 62, 72, 77, 80, 93, 106, 106, 111, 123, 125, "…", 3098, 3484, 3485, 3485, 3487], "ζ = 1": [7, 25, 35, 58, 60, 65, 75, 83, 83, 84, 99, 101, 110, 114, 116, "…", 3099, 3482, 3484, 3485, 3492]}}, "density_of_states": {"bin_width_cm-1": 200, "percent_of_modes": [18, 15, 9, 1, 4, 9, 10, 10, 5, 0, 0, 0, 0, 0, 1, 14, 0, 3]}, "mean_frequency_cm-1": 1178, "mean_frequency_by_element_cm-1": {"N": 735, "H": 1740, "Sc": 305, "C": 815, "F": 245}, "debye_temperature_of_the_mean_frequency_K": 2260, "widest_gap_cm-1": 1305, "branch_groups": [{"branches": 66, "range_cm-1": [0, 562], "kinetic_energy_percent": {"F": 45, "H": 17, "C": 17, "N": 12}}, {"branches": 2, "range_cm-1": [757, 771], "kinetic_energy_percent": {"H": 94}}, {"branches": 2, "range_cm-1": [804, 813], "kinetic_energy_percent": {"H": 89, "C": 10}}, {"branches": 2, "range_cm-1": [911, 925], "kinetic_energy_percent": {"H": 84, "C": 16}}, {"branches": 2, "range_cm-1": [957, 958], "kinetic_energy_percent": {"C": 59, "H": 23, "N": 17}}, {"branches": 2, "range_cm-1": [1005, 1007], "kinetic_energy_percent": {"C": 49, "H": 45}}, {"branches": 4, "range_cm-1": [1026, 1035], "kinetic_energy_percent": {"H": 49, "C": 36, "N": 15}}, {"branches": 2, "range_cm-1": [1062, 1065], "kinetic_energy_percent": {"C": 54, "H": 24, "N": 22}}, {"branches": 4, "range_cm-1": [1075, 1081], "kinetic_energy_percent": {"H": 68, "C": 30}}, {"branches": 2, "range_cm-1": [1157, 1163], "kinetic_energy_percent": {"H": 82, "C": 12}}, {"branches": 4, "range_cm-1": [1228, 1240], "kinetic_energy_percent": {"H": 60, "C": 35}}, {"branches": 4, "range_cm-1": [1309, 1324], "kinetic_energy_percent": {"H": 74, "C": 21}}, {"branches": 2, "range_cm-1": [1337, 1342], "kinetic_energy_percent": {"H": 97}}, {"branches": 4, "range_cm-1": [1349, 1359], "kinetic_energy_percent": {"H": 83, "N": 11}}, {"branches": 2, "range_cm-1": [1382, 1385], "kinetic_energy_percent": {"H": 71, "C": 24}}, {"branches": 4, "range_cm-1": [1409, 1421], "kinetic_energy_percent": {"H": 63, "C": 35}}, {"branches": 8, "range_cm-1": [1477, 1527], "kinetic_energy_percent": {"H": 92}}, {"branches": 4, "range_cm-1": [1568, 1582], "kinetic_energy_percent": {"H": 89, "N": 11}}, {"branches": 4, "range_cm-1": [1612, 1636], "kinetic_energy_percent": {"H": 98}}, {"branches": 4, "range_cm-1": [1668, 1692], "kinetic_energy_percent": {"H": 97}}, {"branches": 2, "range_cm-1": [2997, 2999], "kinetic_energy_percent": {"H": 95}}, {"branches": 2, "range_cm-1": [3006, 3010], "kinetic_energy_percent": {"H": 95}}, {"branches": 20, "range_cm-1": [3020, 3099], "kinetic_energy_percent": {"H": 92}}, {"branches": 4, "range_cm-1": [3482, 3492], "kinetic_energy_percent": {"H": 93}}], "zero_point_energy_meV_per_atom": 219.1, "vibrational_free_energy_meV_per_atom": {"50 K": 219, "100 K": 218, "200 K": 211, "298 K": 201, "600 K": 150, "1000 K": 46}, "vibrational_entropy_J_per_K_mol_atoms": {"50 K": 1.3, "100 K": 3.7, "200 K": 8.2, "298 K": 11.8, "600 K": 20.5, "1000 K": 29.2}, "isochoric_heat_capacity_J_per_K_mol_atoms": {"50 K": 2.2, "100 K": 4.9, "200 K": 8.1, "298 K": 10.1, "600 K": 15.1, "1000 K": 18.9}, "isochoric_specific_heat_at_298_K_J_per_g_K": 1.14, "mean_on_site_force_constant_N_per_m": {"N": 985, "H": 240, "Sc": 321, "C": 828, "F": 93}, "rms_displacement_along_one_axis_at_298_K_Å": null, "rms_displacement_along_one_axis_at_0_K_Å": null, "rms_displacement_by_axis_at_298_K_Å": null}, "structure": {"cell": {"a": 9.098, "b": 11.274, "c": 8.245}, "sites": [["N", "8j", 0.2127, 0.2837, 0], ["H", "8j", 0.2041, 0.1936, 0], ["H", "16k", 0.0066, 0.3046, 0.1075], ["H", "16k", 0.1386, 0.5, 0.1065], ["H", "16k", 0.2309, 0.1887, 0.3967], ["Sc", "4a", 0, 0, 0.25], ["C", "8j", 0.064, 0.3373, 0], ["C", "8j", 0.0757, 0.4714, 0], ["F", "4c", 0, 0, 0], ["F", "16k", 0.1551, 0.1258, 0.2412]], "relaxed_in": "r²SCAN+rVV10", "starting_structure": "a measured one from the Crystallography Open Database"}, "ground_state": {"method": "r²SCAN+rVV10", "program": "dft", "energy_above_hull_meV_per_atom": 45, "magnetic_order": "none"}, "notes_on_the_results": {"notes": ["The mode of 7 cm⁻¹ at the zone-boundary point q = (0, 0, 1) ≡ (0, 1, 0) is within the calculation's noise of zero, and so might be imaginary.", "The zone's boundary is listed only where a wave doubles the cell. The softest mode there has 52% of its kinetic energy on F, 24% on C and 16% on N. F moves furthest.", "A mode at Γ or on the zone's boundary is too soft, beside the calculation's noise, to be sure of its frequency or that it's real, so the displacements are unsettled and may be far off, and the sums at 50 to 200 K are less sure than the rest."]}, "run_times": {"this_property": ["r²SCAN+rVV10 single point, 196 runs: from 8 s (52 atoms, 32 k-points) to 27 s (104 atoms, 16 k-points) on 16 vCPUs, summing to 59 min.", "r²SCAN DFPT permittivity and Born charges with their ground state (52 atoms, 3×3×3 k-mesh, further k-points of its own for the field's response): 15 s on 16 vCPUs (AMD EPYC).", "phonopy, phonon spectrum and thermal properties from given force constants (52 atoms): 20 s on 4 vCPUs (AMD EPYC).", "phonopy, phonon density of states from given force constants (52 atoms): 9 s on 4 vCPUs (AMD EPYC).", "phonopy, phonon dispersion from given force constants (52 atoms): 3 s on 4 vCPUs (AMD EPYC).", "Together these used 16 vCPU-hours."]}}